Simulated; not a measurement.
{"material": "amorphous Sb₂₅Ag₇Se₆₈", "nominal_atomic_percent": {"Ag": 7.0, "Sb": 25.0, "Se": 68.0}, "how_its_cells_were_made": "The learned potential PET-MAD-S 1.6 cooled 6 melts of about 100 atoms (starting temperature 1000 to 1100 K) at 7.8 to 9 K/ps, under 1 GPa and with its pressure corrected to DFT's, to 45% of their starting temperature, and then to 300 K in a few ps. VASP, in r²SCAN+rVV10 without spin, then relaxed each glass's atoms and volume at 0 K. The melts were cooled under a load, which was chosen to bring six trial glasses near their measured densities. So fast a quench leaves more disorder than a real glass has, and the composition may really crystallise or unmix.", "cell": "Number 2 of 6. One cell's values scatter about the glass's.", "atoms_in_the_cell": {"Ag": 7, "Sb": 25, "Se": 68}, "structure": {"method": "A learned potential's quench, last relaxed in r²SCAN+rVV10 by our DFT code.", "cubic_cell_side_angstrom": 14.306, "positions_angstrom": {"Ag": [[5.18, 13.21, 3.91], [5.79, 1.84, 1.64], [11.51, 8.87, 6.25], [13.24, 7.09, 9.35], [13.69, 12.19, 11.01], [11.41, 7.14, 0.14], [0.92, 2.96, 9.6]], "Sb": [[8.96, 8.53, 3.2], [2.3, 13.95, 0.61], [1.64, 2.88, 2.74], [13.85, 9.89, 0.36], [3.83, 9.42, 4.39], [8.86, 13.72, 8.5], [7.8, 5.15, 12.04], [12.87, 6.56, 3.15], [4.9, 3.7, 9.18], [3.48, 13.88, 11.02], [9.86, 5.15, 4.52], [13.57, 5.36, 6.6], [6.57, 1.58, 12.32], [13.74, 13.53, 3.35], [4.57, 10.89, 13.93], [7.9, 11.73, 11.58], [1.25, 13.16, 6.61], [12.08, 12.39, 7.01], [10.71, 4.29, 8.98], [4.41, 9.4, 8.14], [11.0, 13.29, 0.76], [9.47, 8.46, 11.58], [7.65, 11.15, 5.91], [0.86, 5.22, 0.54], [1.95, 6.55, 9.2]], "Se": [[5.78, 10.27, 11.66], [2.84, 1.38, 4.58], [4.86, 13.48, 14.3], [12.09, 7.88, 11.74], [8.78, 7.26, 13.73], [9.98, 10.33, 4.78], [10.2, 4.34, 12.78], [9.69, 2.55, 1.79], [6.67, 9.83, 2.67], [2.28, 10.64, 2.6], [12.38, 2.74, 7.67], [6.47, 3.5, 14.07], [13.71, 7.79, 5.38], [12.7, 4.86, 0.59], [10.28, 2.04, 12.92], [5.03, 4.79, 3.08], [9.66, 11.1, 0.44], [9.05, 11.16, 8.41], [12.52, 10.15, 12.37], [3.53, 5.41, 4.74], [3.3, 2.09, 0.84], [2.37, 4.31, 7.96], [2.74, 11.28, 9.05], [8.66, 6.63, 9.95], [0.02, 1.92, 11.76], [1.17, 7.09, 12.75], [12.9, 4.69, 10.28], [7.86, 12.57, 14.04], [4.23, 7.48, 9.92], [11.79, 10.28, 8.59], [13.33, 4.19, 4.3], [9.02, 3.13, 6.04], [2.22, 11.26, 13.02], [3.17, 8.09, 13.7], [4.59, 6.17, 13.89], [13.86, 13.48, 8.6], [7.79, 13.73, 6.14], [7.94, 6.9, 4.93], [2.53, 8.42, 6.65], [5.18, 1.48, 4.13], [2.54, 12.96, 3.26], [0.97, 7.09, 2.3], [2.62, 0.69, 8.75], [8.66, 4.61, 2.26], [13.9, 11.35, 5.48], [4.05, 2.01, 11.73], [6.38, 4.58, 7.14], [11.49, 1.29, 10.93], [4.7, 1.42, 7.93], [4.35, 11.48, 5.76], [1.88, 5.21, 11.51], [11.25, 13.36, 11.24], [14.2, 1.32, 1.64], [11.1, 13.6, 3.33], [8.09, 1.02, 2.52], [7.5, 2.97, 10.27], [13.49, 12.49, 0.31], [1.12, 10.14, 10.3], [7.37, 11.98, 3.29], [14.05, 9.37, 8.4], [11.13, 6.26, 7.29], [6.73, 13.56, 10.08], [0.99, 14.14, 12.12], [14.18, 0.79, 5.39], [5.58, 6.62, 1.66], [11.85, 9.22, 1.75], [4.88, 6.26, 6.52], [10.94, 1.8, 5.95]]}}, "density": {"method": "The volume that VASP's r²SCAN+rVV10 gave after the learned potential's quench.", "known_error": "It was about 4% under the measured density in 32 chalcogenide glasses and films.", "g_per_cm3": 5.2}, "thermal_conductivity": {"method": "Calculated by the harmonic theory of Allen and Feldman, in r²SCAN+rVV10 without spin, by our plane-wave PAW DFT code. That relaxed the cell's atoms again at its volume, to 0.003 eV/Å, and found its force constants by perturbation theory, at 420 eV and Γ. They were interpolated to 4×4×4 wavevectors. The long-ranged forces of the Born charges are left out in this cell, where the filled and empty levels at that k-point, which may be a defect's, lie within 0.5 eV, and the levels there are smeared by 0.05 eV. A mode's diffusivity sums its couplings to the others by the heat flux, and we gave that sum's delta function a Gaussian's standard deviation of 0.33 meV, which is four spacings of the lower half of the modes. The modes have Bose–Einstein statistics, and the structure is frozen at every temperature. Anharmonicity, the long free paths of sound waves, any electrons' heat and a film's interfaces are left out.", "known_error": "It usually reads low, and it failed its check on changes. For about 35 chalcogenide glasses and films at room temperature, it gave a median of about 0.75 of the measured value, and 0.6 to 1.15 for eight in ten. Most bulk selenides read about 0.7, as did Ge₂Sb₂Te₅, the best-measured film, while one laboratory's films and two Te-rich glasses mostly read high. It followed the changes among bulk Ge–Ga–Se glasses, but among like tellurides it did worse than assuming none. Other temperatures are unchecked, and many such glasses soften or crystallise below 600 K.", "at_300_k_w_per_m_k": 0.154, "along_x_y_and_z_at_300_k_w_per_m_k": [0.153, 0.144, 0.166], "by_temperature_w_per_m_k": {"100 K": 0.142, "150 K": 0.149, "200 K": 0.152, "250 K": 0.154, "300 K": 0.154, "400 K": 0.155, "500 K": 0.156, "600 K": 0.156}}, "run_times": ["r²SCAN+rVV10 relaxation, perturbation theory and Allen–Feldman sums in our DFT code (100 atoms): 3,804 s on 16 vCPUs (AMD EPYC)."]}